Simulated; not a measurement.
{"formula": "BaSrAuSb", "space_group": "F-43m", "property": "second-order optical susceptibility", "method": {"name": "r²SCAN perturbation theory to third order, for the electrons at low frequency with the ions held, on the structure from r²SCAN+rVV10", "program": "The DFT code, with our own scripts for the figures over directions", "known_error": "In our tests on CdTe, ZnGeP₂, GaAs and ZnO, whose gaps in r²SCAN are under 1.5 eV, the largest entries were 1.2, 1.2, 1.35 and 3.2 times those measured with infrared light (ZnO's by Zu et al., arXiv:2304.14532), and a smaller entry was far rougher."}, "notes": ["The response has local fields but no excitons, and keeps r²SCAN's own gap, which is about 1.1 eV on its k-mesh, though a mesh can miss the band edges.", "d is half of χ⁽²⁾, in Voigt's notation with x, y and z along a, b and c. Symmetry, and Kleinman's at low frequency, gives the entries that aren't listed, and all change sign in the inverted crystal.", "A powder's d is Kurtz and Perry's root mean square over orientations, which ignores phase matching. The largest d is a size, without its sign.", "Miller's ratio is the powder's d over the cube of the mean linear susceptibility.", "A direction in square brackets is a lattice vector's.", "The values leave out spin–orbit coupling.", "The remaining notes are on the crystal's structure and ground state.", "Without spin–orbit coupling, a narrow gap in r²SCAN+rVV10 of a compound of Sb, Te, Hg or Tl can be too wide as well as too narrow."], "values": {"powder_d_pm_per_V": 53.6, "largest_d_with_pump_and_harmonic_polarised_alike_pm_per_V": 73.2, "light_polarised_for_that_d": "along [111]", "d_pm_per_V": {"d14": -63.4}, "refractive_index": 4.064, "miller_ratio_pm_per_V": 0.014}, "structure": {"cell": {"a": 8.028}, "sites": [["Ba", "4a", 0, 0, 0], ["Sr", "4b", 0.5, 0.5, 0.5], ["Au", "4c", 0.25, 0.25, 0.25], ["Sb", "4d", 0.75, 0.75, 0.75]], "relaxed_in": "r²SCAN+rVV10", "starting_structure": "a calculated one from the Alexandria database"}, "ground_state": {"method": "r²SCAN+rVV10", "program": "dft", "energy_above_hull_meV_per_atom": 29, "magnetic_order": "none"}, "run_times": {"this_property": ["r²SCAN DFPT Raman tensors and χ⁽²⁾ with their ground state (4 atoms, 4×4×4 k-mesh, 8×8×8 k-mesh for the density and further k-points of its own for the field's response): 6.8 min on 16 vCPUs (AMD EPYC)."]}}